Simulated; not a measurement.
{"formula": "Fe2RhSe4", "space_group": "C2/m", "property": "one free layer's structure and bands, and the energy to peel it off the crystal", "method": {"name": "r²SCAN+rVV10", "program": "dft", "known_error": "Layers with moments or a Hubbard U are all but untested against measurement, and in our tests of r²SCAN+rVV10 on others its exfoliation energies lay within the wide scatter of measurements for three crystals and 35% under the one measurement for a fourth, and of gapless layers only graphene has been compared, whose work function it put 0.3 eV too low."}, "notes": ["The layer's values leave out spin–orbit coupling.", "The free layer keeps the order of spins that it has within the crystal, and no other was tried.", "r²SCAN can give a metal moments that the real one lacks, so the layer's may be false, and so may the bands that it has with them.", "The crystal's spins or orbitals distort it. The bulk structure given here averages that out, but the layer keeps it, and its strain and contacts are counted from the distorted crystal.", "The shortest contact between the crystal's layers is Se–Se.", "The layer was relaxed with about 14 Å of vacuum between its images, keeping its symmetry, and wasn't tested for distortions or unstable vibrations. Its cell is converged to about 0.3% by its stress, with any steps made between relaxations in fixed cells.", "The space group and the ground state are the bulk crystal's, as are the sizes of the errors in the later notes, though their warnings about the method hold for the layer too.", "The remaining notes are on the crystal's structure and ground state.", "Without a U, r²SCAN+rVV10 can turn an insulating sulfide or selenide with moments into a metal, as r²SCAN did GaV₄S₈ in our tests, though most such metals had no gap in HSE06 either.", "r²SCAN+rVV10 can give a metal moments that are too large, or that the real one lacks, and can choose the wrong order."], "caution": "Some of these results are doubtful; see the notes after them.", "structure": {"free_layer": {"layer_group_in_its_standard_setting": "p-1", "cell": {"a": 6.605, "b": 6.782, "gamma": 105.64}, "columns": ["element", "x", "y", "height_Å", "moment_within_its_sphere_μB"], "atoms": [["Fe", 0.4145, 0.0877, -0.891, 3.0], ["Fe", 0.4145, 0.5877, -0.891, -3.0], ["Fe", 0.5855, 0.4123, 0.891, -3.0], ["Fe", 0.5855, 0.9123, 0.891, 3.0], ["Rh", 0.0, 0.0, 0.0, 0.01], ["Rh", 0.0, 0.5, 0.0, -0.01], ["Se", 0.1426, 0.2841, -1.655, -0.02], ["Se", 0.1426, 0.7841, -1.655, 0.02], ["Se", 0.6735, 0.4072, -1.475, -0.06], ["Se", 0.6735, 0.9072, -1.475, 0.06], ["Se", 0.3265, 0.0928, 1.475, 0.06], ["Se", 0.3265, 0.5928, 1.475, -0.06], ["Se", 0.8574, 0.2159, 1.655, 0.02], ["Se", 0.8574, 0.7159, 1.655, -0.02]], "relaxed_in": "r²SCAN+rVV10"}, "bulk_crystal": {"cell": {"a": 12.77, "b": 3.413, "c": 6.235, "beta": 89.66}, "sites": [["Fe", "4i", 0.2076, 0, 0.1423], ["Rh", "2a", 0, 0, 0], ["Se", "4i", 0.1641, 0, 0.7634], ["Se", "4i", 0.4278, 0, 0.74]], "relaxed_in": "r²SCAN+rVV10", "starting_structure": "a calculated one from the Alexandria database"}}, "values": {"exfoliation_energy_meV_per_Å2": 23.3, "exfoliation_energy_meV_per_atom": 72, "exfoliation_energy_from_a_better_stacking_meV_per_Å2": 24.7, "layer_band_gap_eV": 0.0, "layer_states_at_fermi_level_per_eV_per_atom": 0.45, "layer_work_function_eV": 5.06, "layer_magnetic_order": "antiferromagnetic", "layer_thickness_between_outermost_nuclei_Å": 3.31, "layer_strain_when_freed_percent": {"least": -0.7, "greatest": -0.3}, "layer_spacing_in_the_crystal_Å": 6.23, "shortest_contact_between_layers_Å": 3.51}, "ground_state": {"method": "r²SCAN+rVV10", "program": "dft", "energy_above_hull_meV_per_atom": 99, "magnetic_order": "antiferromagnetic"}, "notes_on_the_results": {"notes": ["By an estimate from runs of rigid layers, the crystal would gain 1.4 meV/Å² by sliding its layers to another stacking.", "The cell given is the layer's magnetic one, with 2 times the area of its chemical cell.", "The remaining notes are on the crystal's structure and ground state.", "In its magnetic order, a distortion strains the crystal by up to 1.0% and shifts atoms by up to 0.09 Å, which is averaged out in the structure that is given."]}, "run_times": {"this_property": ["r²SCAN+rVV10 single point, 10 runs (14 atoms, spin-polarised): from 31 s (72 k-points, cell with vacuum) to 2.5 min (792 k-points) on 16 vCPUs (AMD EPYC), summing to 17 min.", "r²SCAN+rVV10 relaxation in a fixed cell, 5 runs (14 atoms, 72 k-points, spin-polarised, cell with vacuum): from 37 s to 49 s (both of those: 5 steps) on 16 vCPUs (AMD EPYC), summing to 3.5 min.", "r²SCAN+rVV10 single point with band energies (14 atoms, 72 k-points, bands at 170 k-points, spin-polarised, cell with vacuum): 77 s on 16 vCPUs (AMD EPYC).", "Together these used 5.8 vCPU-hours."]}}